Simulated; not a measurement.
{"material": "amorphous Sn₄₄In₃₉Ga₁₇ oxide", "family": "amorphous oxide semiconductors", "design": {"base": "Sn", "second": "Ga", "second_percent": 17, "third": "In", "third_percent": 39, "fourth": null, "fourth_percent": 0}, "nominal_atomic_percent": {"Ga": 6.25, "In": 14.34, "O": 63.24, "Sn": 16.18}, "method": "One cell of this glass, which learned potentials quenched from the melt and DFT then relaxed. One cell's values scatter about the glass's. Springs kept the hot anions from pairing. So fast a quench leaves more disorder than a real glass has, and the composition may really crystallise or unmix. VASP then calculated the cells in r²SCAN+rVV10 at one k-point, without spin. A cell counts as relaxed if no force is over 0.15 eV/Å. A learned potential proposes how the ions follow a strain or a field, and directions in which it slides are pinned. That can leave one cell's modulus a fifth too high. The moduli are Voigt's averages, an upper bound. Neighbours are counted within 1.32 times the cation's usual distance to its three nearest anions, and their means are over the cations. The mean bond length averages each kind of bond's median. The formation energy is from the elements' crystals and molecules, whose runs had their own cutoff and k-meshes, with no correction. The electrons' responses are plain r²SCAN's. ε∞ is from our DFT code, by perturbation theory on a 3×3×3 mesh, with the cells as VASP had relaxed them. The ions' part of κ is VASP's, with Born charges from a finite field at one k-point. The spectrum is VASP's, of independent electrons on a 3×3×3 mesh, with the empty bands raised by HSE06's shift. Tauc's line is fitted where α is 30,000 to 200,000 per cm, and no gap is given where it ends well below the cells' lowest transitions. The index is at 633 nm, from our DFT code's ε∞, with that spectrum's dispersion.", "check_against_measurements": {"summary": "Against measurements on dense films and bulk glasses of oxides and oxynitrides, this method's mean error, and its root-mean-square error in a change, were: density 1% low and 5% (45 cases); Young's modulus 18% low and 21% (29 cases); index 1% high and 3% (34 cases); dielectric constant κ 3% low and 37% (76 cases); Tauc gap 13% low and 23% (31 cases, and 1 with no value). Over amorphous materials of all sorts, they were 1% high and 2% for 50 bond lengths, and 1% high and 13% for 53 coordination numbers. No formation energy or thermal conductivity was compared. Those cases had ε∞ from VASP's finite field at one k-point, so the index and κ with our DFT code's ε∞ haven't been compared with measurements.", "properties": {"density": {"bar": "met", "least_change_taken_as_resolved": "12%"}, "Young's modulus": {"bar": "missed, with an error in a change of 21% (23% among films), against a bar of 11% and 64% for predicting no change", "least_change_taken_as_resolved": "26%"}, "refractive index": {"bar": "missed, with an error in a change of 4.1% among films, against a bar of 3.5% and 19% for predicting no change", "least_change_taken_as_resolved": "7%"}, "dielectric constant κ": {"bar": "missed, with an error in a change of 37% (45% among films), against a bar of 15% and 90% for predicting no change", "least_change_taken_as_resolved": "57%"}, "mean bond length": {"bar": "missed, with an error in a change of 2.7% among films, against a bar of 2% and 22% for predicting no change", "least_change_taken_as_resolved": "4%"}, "mean coordination number": {"bar": "missed, with an error in a change of 13% (15% among films), against a bar of 10% and 69% for predicting no change", "least_change_taken_as_resolved": "17%"}}}, "atoms_in_the_cell": {"Ga": 6, "In": 14, "O": 62, "Sn": 16}, "density_g_per_cm3": 6.355, "youngs_modulus_gpa": 119.215, "mean_coordination": 5.361, "mean_bond_length_angstrom": 2.074, "formation_energy_ev_per_atom": -1.802, "static_dielectric_constant": 12.81, "refractive_index": 2.098, "bulk_modulus_gpa": 113.628, "shear_modulus_gpa": 44.982, "electronic_dielectric_constant": 4.179, "hse06_gap_between_levels_at_gamma_ev": 2.392, "failures": [], "structure_from_the_learned_potential": {"cubic_cell_side_angstrom": 10.891, "positions_angstrom": {"Ga": [[6.864, 4.146, 4.478], [5.434, 10.439, 7.964], [6.233, 2.546, 1.58], [9.848, 0.07, 5.224], [5.87, 10.38, 2.16], [3.782, 10.603, 4.27]], "In": [[10.854, 7.561, 0.708], [8.836, 4.303, 1.204], [7.643, 8.583, 6.422], [8.782, 0.351, 2.178], [1.476, 4.155, 0.945], [0.085, 1.004, 10.149], [3.665, 8.133, 1.438], [3.09, 8.208, 6.599], [5.356, 5.687, 0.269], [1.499, 3.894, 6.212], [0.869, 10.06, 2.624], [5.329, 7.251, 4.176], [10.138, 2.802, 3.966], [1.669, 0.676, 6.638]], "O": [[4.75, 9.287, 3.195], [5.683, 3.631, 3.089], [1.693, 8.095, 2.052], [8.938, 4.694, 10.016], [10.292, 6.62, 2.583], [7.238, 9.89, 1.0], [1.355, 0.043, 8.706], [0.768, 2.172, 5.237], [0.434, 9.095, 10.246], [6.446, 2.847, 5.751], [1.634, 4.785, 8.134], [7.054, 0.272, 3.339], [10.264, 3.724, 7.123], [3.858, 9.564, 8.127], [1.135, 0.581, 0.973], [2.708, 2.341, 7.155], [7.327, 5.736, 1.293], [6.627, 1.526, 10.3], [3.401, 5.011, 10.652], [5.53, 7.783, 0.623], [5.755, 5.42, 5.206], [3.417, 3.906, 5.107], [5.078, 1.083, 1.735], [4.529, 6.183, 2.478], [0.476, 5.528, 5.24], [3.471, 10.054, 0.42], [7.307, 7.89, 3.182], [7.982, 2.577, 2.126], [10.575, 3.62, 2.078], [2.975, 7.693, 10.349], [5.213, 1.376, 7.855], [9.17, 0.866, 0.287], [6.519, 10.368, 6.431], [0.734, 5.804, 10.549], [8.697, 4.338, 4.537], [9.493, 0.035, 8.813], [2.779, 10.076, 5.663], [6.299, 6.327, 9.256], [9.737, 9.233, 2.043], [0.375, 8.567, 4.299], [2.966, 3.002, 1.931], [4.794, 1.086, 4.948], [0.485, 3.038, 10.227], [1.992, 5.247, 2.774], [2.638, 0.232, 2.994], [10.395, 0.596, 3.489], [3.4, 1.793, 10.201], [5.716, 7.76, 6.263], [6.611, 9.658, 9.083], [10.11, 6.182, 8.088], [3.102, 7.262, 4.714], [7.693, 5.564, 7.271], [0.009, 10.312, 6.521], [5.703, 3.663, 0.212], [1.501, 8.198, 8.042], [8.819, 8.346, 8.088], [8.766, 1.541, 5.318], [3.774, 6.504, 7.685], [8.825, 7.079, 5.389], [8.844, 7.596, 10.71], [5.01, 3.962, 7.938], [8.642, 9.631, 4.883]], "Sn": [[2.515, 6.125, 9.256], [2.483, 9.49, 9.615], [8.324, 6.469, 9.056], [5.662, 5.86, 7.302], [3.093, 1.086, 1.154], [1.28, 6.813, 3.788], [10.706, 4.446, 8.992], [10.613, 9.279, 8.283], [6.865, 0.955, 5.183], [3.776, 4.384, 3.196], [9.335, 8.074, 3.732], [7.411, 7.78, 1.192], [5.073, 2.554, 9.525], [9.487, 5.382, 6.196], [4.501, 2.659, 6.36], [7.82, 10.882, 9.983]]}}, "structure_relaxed_by_dft": {"cubic_cell_side_angstrom": 10.871, "positions_angstrom": {"Ga": [[6.859, 4.143, 4.462], [5.406, 10.412, 7.937], [6.232, 2.554, 1.576], [9.873, 0.108, 5.23], [5.847, 10.356, 2.122], [3.79, 10.581, 4.26]], "In": [[10.826, 7.544, 0.717], [8.847, 4.337, 1.233], [7.622, 8.59, 6.424], [8.765, 0.357, 2.169], [1.497, 4.156, 0.922], [0.08, 1.001, 10.116], [3.658, 8.094, 1.461], [3.102, 8.171, 6.596], [5.335, 5.684, 0.259], [1.483, 3.859, 6.209], [0.866, 10.045, 2.609], [5.331, 7.248, 4.175], [10.128, 2.801, 3.944], [1.7, 0.646, 6.648]], "O": [[4.746, 9.259, 3.19], [5.671, 3.631, 3.079], [1.677, 8.082, 2.05], [8.918, 4.695, 10.012], [10.241, 6.6, 2.589], [7.227, 9.869, 0.97], [1.371, 0.034, 8.7], [0.735, 2.118, 5.262], [0.429, 9.071, 10.227], [6.448, 2.846, 5.746], [1.623, 4.762, 8.121], [7.032, 0.273, 3.314], [10.221, 3.706, 7.114], [3.84, 9.523, 8.142], [1.139, 0.562, 0.951], [2.709, 2.334, 7.145], [7.312, 5.735, 1.3], [6.608, 1.513, 10.256], [3.373, 5.006, 10.616], [5.522, 7.779, 0.616], [5.737, 5.413, 5.197], [3.394, 3.894, 5.092], [5.067, 1.095, 1.729], [4.536, 6.176, 2.473], [0.472, 5.5, 5.225], [3.491, 10.037, 0.452], [7.286, 7.892, 3.19], [7.991, 2.593, 2.128], [10.59, 3.644, 2.083], [2.962, 7.678, 10.356], [5.18, 1.37, 7.834], [9.154, 0.864, 0.275], [6.467, 10.344, 6.383], [0.715, 5.8, 10.523], [8.692, 4.345, 4.515], [9.476, 0.019, 8.768], [2.819, 10.04, 5.676], [6.283, 6.318, 9.239], [9.707, 9.215, 2.037], [0.372, 8.551, 4.305], [2.964, 3.002, 1.936], [4.786, 1.11, 4.915], [0.476, 3.03, 10.209], [1.998, 5.265, 2.744], [2.623, 0.235, 3.0], [10.386, 0.606, 3.465], [3.384, 1.793, 10.189], [5.689, 7.751, 6.271], [6.617, 9.627, 9.027], [10.096, 6.173, 8.07], [3.096, 7.24, 4.701], [7.678, 5.539, 7.26], [0.043, 10.256, 6.511], [5.69, 3.665, 0.199], [1.501, 8.118, 8.039], [8.803, 8.319, 8.078], [8.753, 1.561, 5.297], [3.762, 6.471, 7.677], [8.799, 7.08, 5.394], [8.83, 7.588, 10.687], [5.007, 3.953, 7.916], [8.641, 9.647, 4.893]], "Sn": [[2.475, 6.138, 9.227], [2.488, 9.483, 9.639], [8.307, 6.458, 9.043], [5.65, 5.845, 7.291], [3.087, 1.092, 1.164], [1.271, 6.798, 3.789], [10.674, 4.435, 8.977], [10.603, 9.231, 8.266], [6.861, 0.956, 5.16], [3.77, 4.39, 3.193], [9.311, 8.076, 3.742], [7.403, 7.771, 1.197], [5.052, 2.553, 9.499], [9.465, 5.374, 6.181], [4.497, 2.657, 6.336], [7.808, 10.858, 9.949]]}}, "run_times": ["melt and quench on the learned potential PET-MAD-S 1.6, 6 runs (98 to 103 atoms): 2,195 to 6,760 s each on 16 vCPUs (AMD EPYC, Intel Xeon).", "r²SCAN response to a field in our DFT code, 4 runs (98 to 103 atoms): 27 to 32 s each on one H100."]}